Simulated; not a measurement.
{"formula": "CaVO(AsO4)", "space_group": "P2_1", "property": "magnetic ground state among collinear orders", "method": {"name": "r²SCAN", "program": "dft", "known_error": "On insulators without a U in our tests, it told rightly whether a magnet has a net moment or is an antiferromagnet in 124 of 135, missed measured ordered moments by 0.4 μB on average, and gave an order to 9 of 22 that really have none. Its competing phases and elements may have used any of our builds. Put on one zero, their energies agreed within 0.13 meV per atom in nine of ten, but about one magnetic run in fifty ended in another state."}, "notes": ["The moments are spins alone, and a site's is that within a sphere whose radius is about 0.4 of its atom's shortest bond.", "A label such as V1 counts that element's sites, in the structure's order."], "caution": "Some of these results are doubtful; see the notes after them.", "structure": {"cell": {"a": 5.813, "b": 8.948, "c": 7.577, "beta": 89.85}, "sites": [["Ca", "2a", 0.2249, 0, 0.1554], ["Ca", "2a", 0.272, 0.8303, 0.6667], ["V", "2a", 0.0145, 0.6578, 0.2576], ["V", "2a", 0.508, 0.1667, 0.7554], ["As", "2a", 0.232, 0.462, 0.5998], ["As", "2a", 0.2691, 0.3595, 0.0946], ["O", "2a", -0.0003, 0.3488, 0.5792], ["O", "2a", 0.0153, 0.4494, 0.1251], ["O", "2a", 0.1647, 0.581, 0.7627], ["O", "2a", 0.2428, 0.2481, 0.9128], ["O", "2a", 0.2456, 0.7518, 0.1173], ["O", "2a", 0.2565, 0.0858, 0.6377], ["O", "2a", 0.2579, 0.5763, 0.4183], ["O", "2a", 0.3392, 0.2424, 0.2589], ["O", "2a", 0.4902, 0.3752, 0.622], ["O", "2a", 0.4936, 0.4801, 0.081]], "relaxed_in": "r²SCAN", "starting_structure": "a calculated one from the Materials Project"}, "values": {"magnetic_order": "ferromagnetic", "kind_of_order_is_decided_in_this_method": false, "net_moment_μB_per_formula_unit": 2.0, "magnetisation_T": 0.24, "site_moments_μB": {"V1": 1.5, "V2": 1.42, "O5": -0.04, "O6": -0.07}, "list_of_orders": [{"order": "parallel spins", "energy_meV_per_magnetic_atom": 0}, {"order": "spins opposed in none of the V1–V2 pairs at 2.78 Å, none of the V1–V1 pairs at 5.79 Å and half of the V2–V2 pairs at 5.81 Å", "energy_meV_per_magnetic_atom": 0.2}, {"order": "spins opposed in none of the V1–V2 pairs at 2.78 Å, half of the V1–V1 pairs at 5.79 Å and 1/4 of the V2–V2 pairs at 5.81 Å", "energy_meV_per_magnetic_atom": 0.3}, {"order": "spins opposed in all of the V1–V2 pairs at 2.78 Å, all of the V1–V1 pairs at 5.79 Å and all of the V2–V2 pairs at 5.81 Å", "energy_meV_per_magnetic_atom": 69}]}, "ground_state": {"method": "r²SCAN", "program": "dft", "energy_above_hull_meV_per_atom": 111}, "notes_on_the_results": {"notes": ["By their coarse meshes of k-points, the list's energies can be several meV off.", "The magnetic order is undecided, since the lowest states are too close to rank with confidence. The values are for one of them.", "This is the lowest state found from 21 collinear starts. The list's distances and energies, per V, are from rougher runs with fewer k-points, on the structure relaxed from parallel spins. An order that turns over less often, as with two layers up and two down, or unevenly, as with one spin in four, lies closer to parallel spins, at +0.2 meV per V in the rougher runs, but isn't counted as the best other state. The list leaves out further states, from +0.3 up.", "Without a U, the gap in r²SCAN of a compound with moments on an open d shell can be several times too narrow."]}}